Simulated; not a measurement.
{"formula": "Mg8PdAu2", "space_group": "Immm", "property": "electric field gradients and quadrupole couplings", "method": {"name": "r²SCAN", "program": "our DFT code", "known_error": "These runs use's own PAW data, which differ from the ground state's."}, "notes": ["The gradients are for atoms at rest. Vzz is the tensor's principal value of largest size. A coupling is the size of eQVzz/h, for the isotope's tabulated quadrupole moment Q (Stone, IAEA, INDC(NDS)-0833, 2021). A site's number counts its element's sites in the structure's order.", "Spin–orbit coupling is left out, which can move the gradients at and beside Au. In our tests it moved some heavy elements' by next to nothing, and Bi's in Bi₂Se₃ by over half."], "caution": "Some of these results are doubtful; see the notes after them.", "values": {"sites": {"Mg1": {"Vzz_1e21_V_per_m2": -0.91, "asymmetry": 0.95, "isotope": "25Mg", "quadrupole_coupling_size_MHz": 4.36, "highest_NQR_line_MHz": 1.16}, "Mg2": {"Vzz_1e21_V_per_m2": 1.39, "asymmetry": 0.31, "isotope": "25Mg", "quadrupole_coupling_size_MHz": 6.66, "highest_NQR_line_MHz": 1.96}, "Mg3": {"Vzz_1e21_V_per_m2": 0.91, "asymmetry": 0.38, "isotope": "25Mg", "quadrupole_coupling_size_MHz": 4.38, "highest_NQR_line_MHz": 1.28}, "Pd": {"Vzz_1e21_V_per_m2": -3.19, "asymmetry": 0.87, "isotope": "105Pd", "quadrupole_coupling_size_MHz": 50.9, "highest_NQR_line_MHz": 13.8}, "Au": {"Vzz_1e21_V_per_m2": -4.0, "asymmetry": 0.88, "Vzz_axis": "along a", "isotope": "197Au", "quadrupole_coupling_size_MHz": 52.9, "highest_NQR_line_MHz": 29.7}}}, "structure": {"cell": {"a": 4.486, "b": 7.488, "c": 12.479}, "sites": [["Mg", "4g", 0, 0.3059, 0], ["Mg", "4i", 0, 0, 0.142], ["Mg", "8l", 0, 0.2221, 0.3433], ["Pd", "2b", 0, 0.5, 0.5], ["Au", "4j", 0.5, 0, 0.3087]], "relaxed_in": "r²SCAN", "starting_structure": "a calculated one from the Alexandria database"}, "ground_state": {"method": "r²SCAN", "program": "our DFT code", "energy_above_hull_meV_per_atom": 37, "magnetic_order": "none"}, "notes_on_the_results": {"notes": ["At Au, a coarser mesh of k-points changes the gradient by 19%.", "By Löwdin's projections in our DFT code, Au's d orbitals hold 9.82 electrons, and dxy + dx²−y² − (dxz + dyz)/2 − dz² is 0.00, with z along the axis of Vzz. These counts move charge from anions to cations, so they compare only between sites with like neighbours, and to about 0.03 electron. A positive imbalance makes Vzz more positive, but uneven p orbitals, which aren't counted, often outweigh it.", "The gradient at Pd is what is left of large parts that cancel. In our repeats of gradients over 0.3 × 10²¹ V/m² that passed our other checks, our DFT code's and VASP's sizes differed by over a quarter at 3 of 36 sites of Pd.", "The gradient at Au is less sure than the known error says. Those of linear gold(I) were 11 to 38% too small, and those of square-planar gold(III) up to 1.9 mm/s off, most of all where the measured one is near zero.", "At Mg1, Mg2, Mg3 and Pd, a coarser mesh of k-points may change the gradient by up to a quarter, or by 0.04 × 10²¹ V/m² where it is small.", "Where the asymmetry is near 1, Vzz's sign and axis say little."]}, "run_times": {"this_property": ["Our DFT code, r²SCAN single point with electric field gradients (11 atoms, 960 k-points): 1.9 min on 4 vCPUs (Intel Xeon).", "Our DFT code, r²SCAN single point with electric field gradients on a coarser k-mesh as a check (11 atoms, 480 k-points): 46 s on 4 vCPUs (Intel Xeon).", "Our DFT code, r²SCAN single point (11 atoms, 480 k-points): 16 s on 16 vCPUs (Intel Xeon).", "Together these used 15 vCPU-minutes."]}}